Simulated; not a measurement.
{"formula": "CdAl4As4S", "space_group": "R3m", "property": "vacancy", "of": {"defect": "Al vacancy", "site": ["Al", "3a", 0, 0, 0.1995], "charge": 0}, "method": {"name": "r²SCAN supercell, relaxed in a fixed cell", "program": "dft", "known_error": "In 25 pure metals the vacancy's energy was 0.3 eV from the measured one on average and up to 1.1 eV off, and five vacancies other than O's in compounds with a gap were 0.2 to 1.1 eV too low; no alloy or metallic compound was checked, and of magnetic compounds only two oxides, whose O vacancies were 0.3 and 0.9 eV too high."}, "notes": ["It is in a supercell of 70 atoms that repeats every 10.7 Å.", "In the compound the chemical potential of Al is at most its element's, and wherever it is lower, the vacancy costs less by as much.", "Only the neutral defect was calculated, though in a crystal with a gap a charged one may cost less.", "An element's sites are numbered in the order in which the structure lists them.", "The remaining notes are on the crystal's structure and ground state.", "The gap in r²SCAN is typically 20 to 30% too narrow, by our tests."], "structure": {"cell": {"a": 4.029, "c": 49.662}, "sites": [["Cd", "3a", 0, 0, 0], ["Al", "3a", 0, 0, 0.1995], ["Al", "3a", 0, 0, 0.4012], ["Al", "3a", 0, 0, 0.5988], ["Al", "3a", 0, 0, 0.8002], ["As", "3a", 0, 0, 0.1498], ["As", "3a", 0, 0, 0.549], ["As", "3a", 0, 0, 0.7505], ["As", "3a", 0, 0, 0.948], ["S", "3a", 0, 0, 0.3555]], "relaxed_in": "r²SCAN", "starting_structure": "a calculated one, made by putting other elements into a structure from the Materials Project or the Crystallography Open Database and relaxing it with the learned potential PET-OMat"}, "values": {"formation_energy_with_its_atom_put_in_its_element_eV": 4.61, "the_same_with_no_atom_moved_eV": 4.65, "element_as": "fcc Al (space group Fm-3m)", "change_of_net_moment_muB": 3.0}, "ground_state": {"method": "r²SCAN", "program": "dft", "energy_above_hull_meV_per_atom": 0, "magnetic_order": "none"}, "notes_on_the_results": {"notes": ["Of the sites that DFT relaxed, the cheapest is Al1.", "Relaxing moves the nearest atoms: 4 As by between 0.16 Å inwards and 0.03 Å outwards.", "The crystal's gap in r²SCAN is 1.96 eV, and the vacancy leaves 3.0 empty states in it, about 0.7 eV above the valence band.", "A learned potential (PET-OMat) gave DFT its first guesses, and found no other low minimum by pushing the atoms around this vacancy. 12 further starting structures for DFT, on three of the sites, had a new bond between two of the vacancy's anions, or one anion moved into the empty site. Those gave no clearly lower form. Also relaxed: Al4 from its first guess, 0.01 eV higher (its largest move is As's 0.22 Å); Al3 from its first guess, 0.08 eV higher (its largest move is As's 0.09 Å); Al3 from a starting structure with an anion in the empty site, 0.10 eV higher (its largest move is As's 2.35 Å, its shortest new contact is As–As at 2.48 Å and its highest filled level lies about 0.9 eV above the valence band); Al2, 0.17 eV higher; Al1 from a starting structure with an anion in the empty site, 0.85 eV higher; Al1 from a starting structure with an anion in the empty site, 0.88 eV higher; Al4 from a starting structure with an anion in the empty site, 0.92 eV higher; Al3 from a starting structure with an anion in the empty site, 0.95 eV higher; Al4 from a starting structure with an anion in the empty site, 1.00 eV higher."]}, "run_times": {"this_property": ["The learned potential PET-OMat, relaxations of a supercell with a vacancy (69 atoms, 4 defect positions): 55 s on 16 vCPUs (AMD EPYC).", "r²SCAN relaxation in a fixed cell, 33 runs (4 k-points): from 29 s (69 atoms, 5 steps) to 97 s (69 atoms, spin-polarised, 6 steps) on 16 vCPUs (AMD EPYC), summing to 33 min.", "r²SCAN single point, 60 runs (69 atoms, spin-polarised): from 23 s (4 k-points) to 90 s (12 k-points) on 16 vCPUs, summing to 39 min.", "r²SCAN single point, 2 runs (10 atoms): 11 s (28 k-points) and 23 s (84 k-points) on 4 vCPUs (AMD EPYC).", "Together these used 20 vCPU-hours.", "Its runs, timed or not, include those on the perfect crystal, but not any shared ones behind its element's energy."]}}